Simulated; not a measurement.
{"series": "on α-cristobalite SiO₂(101) with 4.9 single silanols per nm²: first AlMe₂(OiPr) monomer binds at O–H and loses Me as CH₄; and in this step the radical R takes a hydrogen from the grafted group's OiPr", "what_changes": "the radical R", "about": "These values are gathered from the members' own records, and the series may have further members that aren't given here. A pair of members is compared in the methods that have both. The methods disagree on it if two put it in opposite orders, each by more than any stated margin, and it's otherwise too close to tell if one is within that margin. Signs are counted likewise. A percentage is null where the mean size is within the margin. Agreement between methods doesn't show that they're right.", "quantities": [{"quantity": "the reaction energy, in eV", "methods_and_checks": ["Plane-wave PAW DFT on slabs in VASP 6.6.1, with no zero-point terms. A learned potential proposed the structures, r²SCAN+rVV10 converged them, and any other method is a single point on those. This sort of step hasn't been checked against measurements. Where 17 of our saddles' energies from the gas were set against experiments, mostly for small molecules on silicon and metals, r²SCAN+rVV10 was off by 0.38 eV on average (70% of their mean size), and too low in 16. On the same structures the error was 0.30 eV (55%) in rev-vdW-DF2, 0.28 eV (51%) in RPBE. These checks, and any counts of repeated searches, are from calculations in our DFT code, another code. On our DFT code's structures for 81 cases, VASP's barriers and energies differed from that code's by a mean 0.016 eV in r²SCAN+rVV10 (1.4% of their mean size), by 0.009 eV or less in HSE06-D3(BJ) and RPBE (under 1%), and by 0.031 eV in rev-vdW-DF2 (3%). In the 38 quickest of 64 cases that were repeated whole, r²SCAN+rVV10's values differed by a median 0.013 eV (1%). But three of those searches ended with another path or site, and had values up to fourfold, or 1.5 eV, apart. RPBE has no dispersion term, so can put a state that dispersion binds, as it does a large adsorbed molecule, far too high. The methods' agreement is therefore also counted without it."], "members": [{"member": "NH₂", "note": "Its own record lists a doubt. Its radical was aimed by rule, with no wider search. It takes a hydrogen bond from an OH at the path's start and at its top saddle.", "r²SCAN+rVV10": -0.69, "HSE06-D3(BJ)": -0.71, "rev-vdW-DF2": -0.74, "RPBE": -0.76}, {"member": "OH", "note": "Its radical was aimed by rule, with no wider search.", "r²SCAN+rVV10": -1.15, "HSE06-D3(BJ)": -1.12, "rev-vdW-DF2": -1.23, "RPBE": -1.21}], "agreement": {"margin": 0.03, "all methods but RPBE": {"on_each_member's_sign": {"agree": 2, "disagree": 0}, "on_each_pair's_order": {"agree": 1, "disagree": 0}}, "all methods": {"on_each_member's_sign": {"agree": 2, "disagree": 0}, "on_each_pair's_order": {"agree": 1, "disagree": 0}}, "HSE06-D3(BJ) against r²SCAN+rVV10": {"on_each_member's_sign": {"agree": 2, "disagree": 0}, "on_each_pair's_order": {"agree": 1, "disagree": 0}, "mean_difference": 0.005, "mean_absolute_difference_as_percent_of_the_mean_size": 2.7, "mean_absolute_difference_in_changes_between_members_as_percent_of_their_mean_size": 10.9}, "rev-vdW-DF2 against r²SCAN+rVV10": {"on_each_member's_sign": {"agree": 2, "disagree": 0}, "on_each_pair's_order": {"agree": 1, "disagree": 0}, "mean_difference": -0.065, "mean_absolute_difference_as_percent_of_the_mean_size": 7.1, "mean_absolute_difference_in_changes_between_members_as_percent_of_their_mean_size": 6.5}, "RPBE against r²SCAN+rVV10": {"on_each_member's_sign": {"agree": 2, "disagree": 0}, "on_each_pair's_order": {"agree": 1, "disagree": 0}, "mean_difference": -0.065, "mean_absolute_difference_as_percent_of_the_mean_size": 7.1, "mean_absolute_difference_in_changes_between_members_as_percent_of_their_mean_size": 2.2}}}]}